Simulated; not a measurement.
{"formula": "La4Au3Sn", "space_group": "Pmm2", "property": "Mössbauer parameters", "of": {"nucleus": "119Sn"}, "method": {"name": "r²SCAN", "program": "dft", "known_error": "In our tests its isomer shifts missed 27 measured ones by 0.12 mm/s on average, and its splittings were typically a quarter off, and too large for tin(II)."}, "notes": ["The parameters are for atoms at rest. Velocities are for the γ ray of 23.87 keV. The splitting has the sign of eQVzz, for the excited level's tabulated quadrupole moment Q of −132 mb (Stone, IAEA, INDC(NDS)-0833, 2021).", "The hyperfine field rests on the calculated magnetic order, leaves out its orbital and dipolar parts, and isn't given as a value. At Sb in Pd₂MnSb it was 15% too large (Phys. Rev. C 13, OSTI 7362589).", "The isomer shift is against CaSnO₃ or SnO₂, from the density at the nucleus by a straight line that is fitted to the measured shifts of 27 sites. How well it ranks similar crystals hasn't been tested.", "Spin–orbit coupling is left out, which can move the gradients at and beside Au and Sn. In our tests it moved some heavy elements' by next to nothing, and Bi's in Bi₂Se₃ by over half.", "The gradients are those of the magnetic state, whose order, uneven filling of the orbitals or slight distortion can give a site a gradient or an asymmetry that the structure's symmetry forbids."], "caution": "The crystal's structure or ground state is in some doubt; see the notes after the results.", "values": {"sites": {"Sn": {"isomer_shift_mm_per_s": 1.95, "quadrupole_splitting_mm_per_s": 0.62, "Vzz_1e21_V_per_m2": -7.24, "asymmetry": 0.5, "Vzz_axis": "along a", "contact_hyperfine_field_T": null}}}, "structure": {"cell": {"a": 4.24, "b": 4.735, "c": 11.578}, "sites": [["La", "1a", 0, 0, 0], ["La", "1b", 0, 0.5, 0.2857], ["La", "1c", 0.5, 0, 0.5083], ["La", "1d", 0.5, 0.5, 0.7718], ["Au", "1a", 0, 0, 0.7259], ["Au", "1b", 0, 0.5, 0.5579], ["Au", "1c", 0.5, 0, 0.2341], ["Sn", "1d", 0.5, 0.5, 0.0625]], "relaxed_in": "r²SCAN", "starting_structure": "a calculated one from the Alexandria database"}, "ground_state": {"method": "r²SCAN", "program": "dft", "energy_above_hull_meV_per_atom": 45, "magnetic_order": "ferromagnetic", "kind_of_order_is_decided_in_this_method": false}, "notes_on_the_results": {"notes": ["At Sn the calculation gives a contact hyperfine field of −1.5 T, counted as positive along the crystal's net spin moment.", "By Löwdin's projections, Sn's valence shell holds 1.40 s and 3.18 p electrons, of which the p orbital along the axis of Vzz holds 1.06 electrons, and the two across it 1.06 each on average. These counts move charge from anions to cations, so they compare only between sites with like neighbours, and to about 0.03 electron. In our tests an imbalance of under 0.2 electron followed the gradient poorly. In a few test crystals an s electron was worth about +3.6 mm/s of shift, and a p electron −0.4.", "The remaining notes are on the crystal's structure and ground state.", "The magnetic order is undecided, since the lowest states are too close to rank with confidence. DFT often gives a metal weak moments that the real one lacks, so this one's may not be real."]}, "run_times": {"this_property": ["r²SCAN single point with electric field gradients, 2 runs (8 atoms, spin-polarised): 2.6 min (792 k-points) and 4.5 min (1,680 k-points) on 16 vCPUs (AMD EPYC).", "r²SCAN single point (8 atoms, 378 k-points, spin-polarised): 1.9 min on 16 vCPUs (AMD EPYC).", "Together these used 2.4 vCPU-hours."]}}